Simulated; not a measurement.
{"formula": "BaGaIrO6", "space_group": "P312", "property": "altermagnetism and spin splitting", "method": {"name": "r²SCAN", "program": "dft", "known_error": "Its classing of a given order agreed with a second analysis for all 137 antiferromagnets in our tests, so it is as sure as the calculated order and structure."}, "notes": ["These values belong to the calculated collinear order, which may well not be the real one, and another order would have others.", "The values leave out spin–orbit coupling.", "The remaining notes are on the crystal's structure and ground state.", "With spin–orbit coupling a gap in r²SCAN is usually too narrow, so it needn't be nearer the real one than the gap without.", "The magnetic orders were compared without spin–orbit coupling, which is strong on Ir, and can change which is lowest.", "r²SCAN can choose the wrong magnetic order, or give one to a crystal that really has none."], "caution": "The crystal's structure or ground state is in some doubt; see the notes after the results.", "structure": {"cell": {"a": 5.2, "c": 5.69}, "sites": [["Ba", "1a", 0, 0, 0], ["Ga", "1d", "1/3", "2/3", 0.5], ["Ir", "1f", "2/3", "1/3", 0.5], ["O", "6l", 0.3986, 0.0117, 0.6914]], "relaxed_in": "r²SCAN", "starting_structure": "a calculated one from the Alexandria database"}, "values": {"is_altermagnet": false, "largest_spin_moment_within_a_sphere_μB": 0.64}, "ground_state": {"method": "r²SCAN", "program": "dft", "energy_above_hull_meV_per_atom": 83, "magnetic_order": "antiferromagnetic", "kind_of_order_is_decided_in_this_method": false}, "notes_on_the_results": {"notes": ["In the calculated order, spins are opposed in 2/3 of the Ir–Ir pairs at 5.20 Å and in half at 5.69 Å. The real crystal's pattern can be another.", "It isn't an altermagnet, since a translation takes one spin's atoms to the other's, which makes the two spins' bands the same at every k-point. None of the orders that were searched is one.", "The remaining notes are on the crystal's structure and ground state.", "The magnetic order is undecided, since the states that were compared may fill their orbitals differently.", "In its magnetic order, a distortion strains the crystal by up to 2.9% and shifts atoms by up to 0.10 Å, which is averaged out in the structure that is given.", "The ground state's band edges weren't searched for again with spin–orbit coupling, so its gap with that may be too wide.", "Without a U, the gap in r²SCAN of a compound with moments on an open d shell can be several times too narrow."]}}